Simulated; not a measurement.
{"formula": "AgZnPS4", "space_group": "Pna2_1", "property": "surface energy and band edges", "of": {"face": "(1 0 0)", "termination": "2 S, with Zn at 0.13 Å beneath it as cut"}, "method": {"name": "r²SCAN on a slab, with HSE06 for the band edges that are marked so", "program": "dft", "known_error": "In our tests on ten faces, ionisation energies were on average 0.4 eV off in HSE06 and 0.8 in r²SCAN, and up to 1.1 and 1.7 too low (MgO), and seven faces' affinities 0.3 and 0.4 eV off on average, and up to 0.9 and 1.2; the surface energy is untested."}, "notes": ["The cut breaks 4.3 Zn–S (2.36 Å) bonds per nm², for the two new faces together.", "The slab is bare and stoichiometric. A learned potential (PET-OMat) chose its cut and starting positions, from which r²SCAN relaxed it, with its middle held. A reconstruction may have been missed.", "The remaining notes are on the crystal's structure and ground state.", "r²SCAN puts Cu's and Ag's filled d levels too high, so such a compound's gap is typically 0.6 to 1.1 eV too narrow, and can close."], "structure": {"cell": {"a": 12.589, "b": 7.609, "c": 6.117}, "sites": [["Ag", "4a", 0.0731, 0.2195, 0], ["Zn", "4a", 0.1589, 0.4846, 0.4966], ["P", "4a", 0.0952, 0.7314, 0.9945], ["S", "4a", 0.0624, 0.2326, 0.4133], ["S", "4a", 0.113, 0.7482, 0.3295], ["S", "4a", 0.168, 0.9465, 0.8549], ["S", "4a", 0.1696, 0.5099, 0.881]], "relaxed_in": "r²SCAN", "starting_structure": "a measured one from the Crystallography Open Database", "slab": {"atoms": 56, "thickness_A": 25.2, "surface_cell": {"a": 6.12, "b": 7.61, "gamma": 90.0}}}, "values": {"surface_energy_J_per_m2": 0.24, "ionisation_energy_eV": 6.22, "electron_affinity_eV": 3.59, "ionisation_energy_hse06_eV": 6.69, "electron_affinity_hse06_eV": 3.3, "gap_at_face_eV": 2.64, "tensile_surface_stress_averaged_over_directions_N_per_m": 0.2, "outer_atoms_move_out_from_slab_middle_A": {"S": {"least": -0.08, "greatest": 0.09}}}, "ground_state": {"method": "r²SCAN", "program": "dft", "energy_above_hull_meV_per_atom": 0, "magnetic_order": "none"}, "run_times": {"this_property": ["The learned potential PET-OMat, first guess at the structure, which DFT may not use (28 atoms): 8 s on 4 vCPUs (AMD EPYC).", "The learned potential PET-OMat, screening and relaxations of candidate slabs, 4 runs: from 2.9 min (at most 128 atoms, 1 face) to 10 min (at most 128 atoms, 14 faces) on 16 vCPUs (AMD EPYC), summing to 20 min.", "r²SCAN relaxation in a fixed cell, 6 runs (cell with vacuum): from 23 s (28 atoms, 9 k-points, 6 steps) to 78 s (84 atoms, 6 k-points, 7 steps) on 16 vCPUs, summing to 4.6 min.", "r²SCAN single point, 7 runs: from 19 s (56 atoms, 2 k-points, cell with vacuum) to 44 s (28 atoms, 32 k-points) on 4 vCPUs, summing to 3.4 min.", "r²SCAN single point, 8 runs: from 16 s (56 atoms, 8 k-points, cell with vacuum) to 16 min (84 atoms, 45 k-points, cell with vacuum) on 16 vCPUs, summing to 21 min.", "r²SCAN single point with band energies, 3 runs (cell with vacuum): from 1.7 min (56 atoms, 12 k-points, bands at 20 k-points) to 2.3 min (84 atoms, 8 k-points, bands at 14 k-points) on 16 vCPUs (Intel Xeon), summing to 6.0 min.", "r²SCAN single point with band energies (28 atoms, 18 k-points, bands at 1 k-point): 16 s on 4 vCPUs (AMD EPYC).", "HSE06 single point with band energies (28 atoms, 18 k-points, bands at 5 k-points): 48 s on 32 vCPUs (AMD EPYC).", "HSE06 single point, 3 runs (cell with vacuum): from 32 s (28 atoms, 4 k-points) to 2.5 min (56 atoms, 2 k-points) on 16 vCPUs (Intel Xeon), summing to 4.1 min.", "Together these used 16 vCPU-hours.", "These runs were for 4 cuts of its faces together."]}}